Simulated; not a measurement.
{"formula": "NaMgCl3", "space_group": "R-3", "property": "lattice thermal conductivity", "of": {"temperature_K": 300}, "method": {"name": "the phonons' Boltzmann equation with three-phonon, four-phonon and isotope scattering, and wave-like tunnelling between branches, on forces from r²SCAN", "program": "The DFT code, phono3py 4.13 and FourPhonon 1.3, with our own scripts for the force constants", "known_error": "In our test of r²SCAN near 300 K on 7 crystals with such strongly damped phonons, it was typically a factor of 1.4 from the measured value, and mostly too low."}, "notes": ["The crystal is taken as perfectly ordered, and any mixing of its elements on one kind of site, as in a solid solution, would usually lower the conductivity, and greatly if their masses differ widely.", "The conductivity is a mean over directions, for the perfect lattice as it is at 0 K, whether or not that survives to this temperature.", "The force constants were fitted to the forces in 142 randomly displaced supercells, with Born charges found by perturbation theory with r²SCAN.", "The strongest bonds set the cubic forces' share, which says little of a loosely held atom.", "The carriers' medians are weighted by the heat that each mode carries, and that of the free path needn't be the product of the other two. These medians follow whichever modes still carry the heat, so more scattering can raise them.", "Branches are counted from the lowest at each wavevector.", "The phonons' mesh has 1,089 wavevectors, and a listed mode's share of the heat is that of all its equivalent wavevectors together. The modes nearest Γ also stand for the longer waves that the mesh misses, so their shares, and those of the lowest frequencies, depend on the mesh.", "Tunnelling between branches is in the conductivity, and is left out of the shares of the heat and of the medians.", "Wavevectors q are in the reciprocal axes of the conventional cell.", "The remaining notes are on the crystal's structure and ground state.", "The gap of a halide in r²SCAN is typically 25 to 35% too narrow, by our tests."], "caution": "Some of these results are doubtful; see the notes after them.", "values": {"conductivity_W_per_m_K": 1.7, "conductivity_by_axis_W_per_m_K": {"a": 1.9, "b": 1.9, "c": 1.3}, "isotopically_pure_conductivity_W_per_m_K": 1.7, "conductivity_in_100_nm_grains_W_per_m_K": 1.4, "conductivity_by_axis_within_one_100_nm_grain_W_per_m_K": {"a": 1.6, "b": 1.6, "c": 1.1}, "frequency_below_which_heat_is_carried_in_100_nm_grains_cm-1": {"50%": 57, "90%": 158}, "percent_of_heat_by_the_lowest_three_branches_in_100_nm_grains": 69, "lattice_thermal_diffusivity_mm2_per_s": 0.98, "isochoric_heat_capacity_MJ_per_m3_K": 1.7, "heat_carriers": {"median_free_path_nm": 12, "median_speed_km_per_s": 2.3, "median_lifetime_ps": 4.2, "percent_of_heat_capacity_that_carries_half_the_heat": 1.1}, "frequency_below_which_heat_is_carried_cm-1": {"50%": 49, "90%": 141}, "percent_of_heat_by_frequency_cm-1": {"0 to 20": 10, "20 to 40": 32, "40 to 60": 21, "60 to 80": 12, "80 to 100": 7, "100 to 120": 5, "120 to 140": 4, "140 to 160": 2, "160 to 180": 2, "180 to 200": 1, "over 200": 4}, "percent_of_heat_by_branch": {"1": 23, "2": 25, "3": 27, "4": 3, "5": 2, "6": 3, "7 to 30": 18}, "modes_that_carry_the_most_heat": [{"branch": 3, "at": "q = (1/11, 0, 0)", "equivalent_wavevectors": 6, "frequency_cm-1": 27, "speed_km_per_s": 4.9, "lifetime_ps": 26, "percent_of_heat": 7.7}, {"branch": 1, "at": "q = (1/11, 0, 0)", "equivalent_wavevectors": 6, "frequency_cm-1": 12, "speed_km_per_s": 2.2, "lifetime_ps": 43, "percent_of_heat": 2.6}, {"branch": 2, "at": "q = (1/11, 0, 0)", "equivalent_wavevectors": 6, "frequency_cm-1": 15, "speed_km_per_s": 2.9, "lifetime_ps": 24, "percent_of_heat": 2.4}, {"branch": 2, "at": "q = (0, 1/11, 1/3)", "equivalent_wavevectors": 6, "frequency_cm-1": 21, "speed_km_per_s": 2.7, "lifetime_ps": 28, "percent_of_heat": 2.4}, {"branch": 1, "at": "q = (0, 1/11, 1/3)", "equivalent_wavevectors": 6, "frequency_cm-1": 20, "speed_km_per_s": 2.6, "lifetime_ps": 29, "percent_of_heat": 2.3}, {"branch": 3, "at": "q = (0, 0, 1/3)", "equivalent_wavevectors": 2, "frequency_cm-1": 27, "speed_km_per_s": 4.4, "lifetime_ps": 22, "percent_of_heat": 2.3}, {"branch": 3, "at": "q = (1/11, 0, 1/3)", "equivalent_wavevectors": 6, "frequency_cm-1": 37, "speed_km_per_s": 4.5, "lifetime_ps": 7.1, "percent_of_heat": 1.7}, {"branch": 1, "at": "q = (1/11, 0, 1/3)", "equivalent_wavevectors": 6, "frequency_cm-1": 20, "speed_km_per_s": 2.6, "lifetime_ps": 21, "percent_of_heat": 1.6}], "heat_capacity_weighted_anharmonic_linewidth_percent_of_frequency": 4.2, "cubic_forces_at_classical_thermal_displacements_percent_of_harmonic": 23, "four_phonon_percent_of_heat_carrying_phonons_scattering": 11, "tunnelling_percent_of_conductivity": 19}, "structure": {"cell": {"a": 6.514, "c": 18.583}, "sites": [["Na", "6c", 0, 0, 0.147], ["Mg", "6c", 0, 0, 0.3393], ["Cl", "18f", 0.0096, 0.3715, 0.9233]], "relaxed_in": "r²SCAN", "starting_structure": "a calculated one from the Materials Cloud three-dimensional crystals database, as copied in the data set Massive Atomic Diversity"}, "ground_state": {"method": "r²SCAN", "program": "dft", "energy_above_hull_meV_per_atom": 6, "magnetic_order": "none"}, "notes_on_the_results": {"notes": ["The conductivity would be 10% higher without four-phonon scattering, and unchanged in the relaxation-time approximation.", "Our own correction for the longest sound waves, which phono3py's mesh samples poorly, gives 9% of the conductivity.", "The grains' walls are taken to scatter every phonon. The conductivity in grains includes 0.32 W/(m K) of tunnelling, which was calculated again with the walls' scattering added to the modes' widths. The values by axis within one grain include tunnelling.", "Tunnelling isn't calculated again for the mean values without four-phonon scattering and with one isotope of each element, but is held at 0.31 W/(m K).", "By the fitted force constants, the lowest optical mode at Γ is 97 cm⁻¹, with 97% of its kinetic energy on Cl; and the lowest mode of the waves that double the cell, at q = (1/2, 0, 1/2), is 51 cm⁻¹, with 79% of its kinetic energy on Cl and 11% on Na. A mode can be low because its atoms are heavy, so these shares needn't show which atom is held most loosely.", "At 300 K its phonons are strongly damped. Heat then also shifts their frequencies, which is left out, and can change the value by a third or more.", "A separate calculation of its harmonic spectrum, by frozen waves, found no imaginary mode at its own wavevectors.", "The remaining notes are on the crystal's structure and ground state.", "Only estimates put some other structures of this formula higher, so one may still be lower. They rest partly on a stored DFT result in the DFT code's r²SCAN+rVV10, shifted by a fit to the scale of the DFT code's r²SCAN, and partly on structures that a learned potential relaxed, and DFT didn't."]}, "run_times": {"this_property": ["Drawing of randomly displaced supercells: 2 s on 4 vCPUs (AMD EPYC).", "r²SCAN single point, 142 runs: from 8 s (40 atoms, 2 k-points) to 21 s (50 atoms, 4 k-points) on 4 vCPUs (AMD EPYC), summing to 34 min.", "r²SCAN single point, 4 runs (2×2×2 k-mesh): from 7 s (40 atoms) to 12 s (50 atoms) on 16 vCPUs (AMD EPYC), summing to 39 s.", "r²SCAN DFPT permittivity and Born charges with their ground state (10 atoms, 50 k-points, further k-points of its own for the field's response): 8 s on 16 vCPUs (AMD EPYC).", "phono3py and FourPhonon, phonon Boltzmann transport with three-phonon scattering and randomly sampled four-phonon processes, after a fit of force constants to given forces (10 atoms, 1,089 three-phonon q-points): 5.4 min on 16 vCPUs (AMD EPYC).", "Together these used 3.9 vCPU-hours."]}}